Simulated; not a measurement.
{"formula": "Eu2SiO4", "space_group": "Pnma", "property": "magnetic ground state among collinear orders", "method": {"name": "r²SCAN", "program": "dft", "known_error": "On compounds whose moments are Eu's in our tests, it told rightly whether a magnet has a net moment or is an antiferromagnet in 40 of 65, gave a net moment to 25 of the 51 antiferromagnets, and gave moments to all 6 that have no magnetic order. Its competing phases and elements may have used any of our builds. Put on one zero, their energies agreed within 0.13 meV per atom in nine of ten, but about one magnetic run in fifty ended in another state."}, "notes": ["The moments are spins alone, and a site's is that within a sphere whose radius is about 0.4 of its atom's shortest bond.", "A label such as Eu1 counts that element's sites, in the structure's order.", "r²SCAN can make the volume of a compound of divalent Eu 5% too small.", "r²SCAN puts europium's filled 4f states too high, so the real gap may be much wider than r²SCAN's."], "caution": "Some of these results are doubtful; see the notes after them.", "structure": {"cell": {"a": 7.063, "b": 5.543, "c": 9.822}, "sites": [["Eu", "4c", 0.0073, 0.25, 0.1965], ["Eu", "4c", 0.3462, 0.25, 0.927], ["Si", "4c", 0.278, 0.25, 0.5779], ["O", "4c", 0.0072, 0.25, 0.9226], ["O", "4c", 0.1901, 0.25, 0.4225], ["O", "8d", 0.1931, 0.0092, 0.6506]], "relaxed_in": "r²SCAN", "starting_structure": "a calculated one from the Materials Project"}, "values": {"magnetic_order": "ferromagnetic", "kind_of_order_is_decided_in_this_method": true, "net_moment_μB_per_formula_unit": 14.0, "magnetisation_T": 1.7, "site_moments_μB": {"Eu1": 6.74, "Eu2": 6.73}, "list_of_orders": [{"order": "parallel spins", "energy_meV_per_magnetic_atom": 0}, {"order": "spins opposed in none of the Eu1–Eu2 pairs at 3.57 Å, all of the Eu1–Eu1 pairs at 3.68 Å, none of the Eu1–Eu2 pairs at 3.72 Å, all of the Eu2–Eu2 pairs at 4.96 Å, none of the Eu1–Eu2 pairs at 5.37 Å, all at 5.48 Å and none of the Eu1–Eu1 pairs at 5.54 Å", "energy_meV_per_magnetic_atom": 6.0}, {"order": "spins opposed in all of the Eu1–Eu2 pairs at 3.57 Å, none of the Eu1–Eu1 pairs at 3.68 Å, none of the Eu1–Eu2 pairs at 3.72 Å, none of the Eu2–Eu2 pairs at 4.96 Å, all of the Eu1–Eu2 pairs at 5.37 Å, none at 5.48 Å and none of the Eu1–Eu1 pairs at 5.54 Å", "energy_meV_per_magnetic_atom": 6.2}]}, "measured": ["Measured: saturation moment per atom 1.86 μB (orthorhombic, single crystal, 0 K).", "Measured: saturation moment per atom 1.71 μB (orthorhombic, powder, 0 K)."], "ground_state": {"method": "r²SCAN", "program": "dft", "energy_above_hull_meV_per_atom": 10}, "notes_on_the_results": {"notes": ["By their coarse meshes of k-points, the list's energies can be several meV off.", "The crystal lies 10 meV per atom above another structure of this formula, one from the Materials Project in space group P2_1/c.", "The pairs that O bridges at over 140° are Eu–O–Eu at 5.37 to 5.54 Å (169 to 176°).", "This is the lowest state found from 17 collinear starts. The list's distances and energies, per Eu, are from rougher runs with fewer k-points, on the structure relaxed from parallel spins. With the full k-points, and relaxed only where that promised a gain, the best other state lies 6.0 meV per Eu higher. The list leaves out further states, from +6.7 up."]}}